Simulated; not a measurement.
{"formula": "Y3Bi2As", "space_group": "I4/mmm", "property": "Bader charges", "method": {"name": "r²SCAN+rVV10, with Bader's analysis of the density", "program": "our DFT code", "known_error": "In our tests on over 100 crystals, our DFT code's and VASP's mean charges of an element differed by 0.01 e in the median, and by about 0.3 e at most, in perchlorates, where our DFT code's match a calculation with all the electrons."}, "notes": ["Sites are numbered by element in the order of the structure's list, and are given only where an element's atoms differ by 0.05 e or more.", "A Bader charge is not an oxidation state: in a salt it's usually smaller, and in an alloy it also counts how the atoms share the space.", "Our own script averages the atoms' charges, and gives any maximum of the density on a bond between two like atoms of a non-metal or metalloid to those atoms.", "Electrons between the atoms, as in an electride, count as an atom's unless the density has a maximum there.", "The values leave out spin–orbit coupling."], "structure": {"cell": {"a": 4.345, "c": 18.38}, "sites": [["Y", "2a", 0, 0, 0], ["Y", "4e", 0, 0, 0.3434], ["Bi", "4e", 0, 0, 0.1689], ["As", "2b", 0, 0, 0.5]], "relaxed_in": "r²SCAN+rVV10", "starting_structure": "a calculated one from the Alexandria database"}, "values": {"mean_charges_e": {"Y": 1.74, "Bi": -1.67, "As": -1.89}, "charges_of_unlike_sites_e": {"Y1": 1.8, "Y2": 1.71}, "mean_basin_volumes_Å3": {"Y": 16.9, "Bi": 42.7, "As": 37.6}}, "ground_state": {"method": "r²SCAN+rVV10", "program": "our DFT code", "energy_above_hull_meV_per_atom": 51, "magnetic_order": "none"}, "run_times": {"this_property": ["Our DFT code, r²SCAN+rVV10 single point with Bader charges (6 atoms, 512 k-points): 27 s on 4 vCPUs (Intel Xeon)."]}}